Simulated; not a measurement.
{"material": "amorphous Si₇₈Al₂₂ oxynitride with 60% N", "family": "silicate glasses and oxynitrides", "design": {"base": "Si", "second": "Al", "second_percent": 22, "third": null, "third_percent": 0, "fourth": null, "fourth_percent": 0, "nitrogen": 60}, "nominal_atomic_percent": {"Al": 8.97, "N": 35.55, "O": 23.7, "Si": 31.79}, "method": "The learned potential PET-MAD-S 1.6 cooled 6 melts of about 98 atoms (starting temperature 3800 to 4400 K) at 84 to 96 K/ps, with its pressure corrected to DFT's, to 45% of their starting temperature, and then to 300 K in a few ps. r²SCAN+rVV10 then relaxed each glass's atoms and volume at 0 K. Springs kept the hot anions from pairing. So fast a quench leaves more disorder than a real glass has, and the composition may really crystallise or unmix. VASP then calculated the cells in r²SCAN+rVV10 at one k-point, without spin. A learned potential proposes how the ions follow a strain or a field, and directions in which it slides are pinned. That can leave one cell's modulus a fifth too high. The moduli are Voigt's averages, an upper bound. Neighbours are counted within 1.32 times the cation's usual distance to its three nearest anions, and their means are over the cations. The mean bond length averages each kind of bond's median. The formation energy is from the elements' crystals and molecules, with no correction. The electrons' responses are plain r²SCAN's. The spectrum is of independent electrons on a finer mesh, with the empty bands raised by HSE06's shift. Tauc's line is fitted where α is 30,000 to 200,000 per cm, and no gap is given where it ends well below the cells' lowest transitions. The index is at 633 nm, from ε∞ in a finite field, with that spectrum's dispersion.", "check_against_measurements": {"summary": "Against measurements on dense films and bulk glasses of oxides and oxynitrides, this method's mean error, and its root-mean-square error in a change, were: density 1% low and 5% (45 cases); Young's modulus 18% low and 21% (29 cases); index 1% high and 3% (34 cases); dielectric constant κ 3% low and 37% (76 cases); Tauc gap 13% low and 23% (31 cases, and 1 with no value). Over amorphous materials of all sorts, they were 1% high and 2% for 50 bond lengths, and 1% high and 13% for 53 coordination numbers. No formation energy or thermal conductivity was compared.", "properties": {"density": {"bar": "met", "least_change_taken_as_resolved": "12%"}, "Young's modulus": {"bar": "missed, with an error in a change of 21% (23% among films), against a bar of 11% and 64% for predicting no change", "least_change_taken_as_resolved": "26%"}, "refractive index": {"bar": "missed, with an error in a change of 4.1% among films, against a bar of 3.5% and 19% for predicting no change", "least_change_taken_as_resolved": "7%"}, "dielectric constant κ": {"bar": "missed, with an error in a change of 37% (45% among films), against a bar of 15% and 90% for predicting no change", "least_change_taken_as_resolved": "57%"}, "Tauc gap": {"bar": "missed, with an error in a change of 23%, against a bar of 9% and 39% for predicting no change", "least_change_taken_as_resolved": "26%"}, "mean bond length": {"bar": "missed, with an error in a change of 2.7% among films, against a bar of 2% and 22% for predicting no change", "least_change_taken_as_resolved": "4%"}, "mean coordination number": {"bar": "missed, with an error in a change of 13% (15% among films), against a bar of 10% and 69% for predicting no change", "least_change_taken_as_resolved": "17%"}}}, "density_g_per_cm3": {"mean": 2.899, "standard_error": 0.037, "cells": 6}, "youngs_modulus_gpa": {"mean": 178.016, "standard_error": 8.001, "cells": 6}, "refractive_index": {"mean": 1.845, "standard_error": 0.013, "cells": 4}, "static_dielectric_constant": {"mean": 7.721, "standard_error": 0.264, "cells": 4}, "tauc_gap_ev": {"mean": 5.114, "standard_error": 0.077, "cells": 4}, "mean_coordination": {"mean": 4.029, "standard_error": 0.022, "cells": 6}, "mean_bond_length_angstrom": {"mean": 1.735, "standard_error": 0.004, "cells": 6}, "formation_energy_ev_per_atom": {"mean": -1.797, "standard_error": 0.006, "cells": 6}, "neighbours": {"Al": {"N": {"number": 2.245, "median_distance_angstrom": 1.875}, "O": {"number": 1.868, "median_distance_angstrom": 1.815}}, "N": {"Al": {"number": 0.569, "median_distance_angstrom": 1.875}, "Si": {"number": 2.493, "median_distance_angstrom": 1.728}}, "O": {"Al": {"number": 0.707, "median_distance_angstrom": 1.815}, "Si": {"number": 1.629, "median_distance_angstrom": 1.643}}, "Si": {"N": {"number": 2.786, "median_distance_angstrom": 1.728}, "O": {"number": 1.219, "median_distance_angstrom": 1.643}}}, "spectrum": {"note": "Near and below the gap it includes the defect states that so fast a quench leaves.", "photon_energy_ev": [4.1, 4.6, 5.1, 5.6, 6.1, 6.6, 7.1, 7.6, 8.1], "epsilon_2": [0.0, 0.009, 0.047, 0.126, 0.344, 0.577, 1.048, 1.571, 2.126]}, "notes_on_the_results": {"remarks": ["HSE06's highest filled and lowest empty levels at Γ, which may be a defect's, lie 4.46, 4.28, 4.44, 4.70 eV apart in the cells. It puts the six levels on each side of the gap 0.95 eV further apart, on average, than r²SCAN does.", "Tauc's line is fitted to the cells' mean r²SCAN spectrum of independent electrons, raised by that much, where α is 30,000 to 200,000 cm⁻¹. α first reaches 10,000 cm⁻¹ at 5.30 eV and 100,000 cm⁻¹ at 6.70 eV.", "The cells' own indices are 1.815, 1.834, 1.858, 1.872, and those cells' mean density is 2.886 g/cm³."]}, "run_times": ["melt and quench on the learned potential PET-MAD-S 1.6 (with VASP's single points, to correct its pressure), 6 runs (96 to 101 atoms): 6,242 to 6,623 s each on 4 vCPUs (AMD EPYC).", "r²SCAN+rVV10 relaxation in VASP, 6 runs (96 to 101 atoms): 208 to 578 s each on 16 vCPUs (AMD EPYC).", "r²SCAN response to a field in VASP, 4 runs (96 to 98 atoms): 532 to 893 s each on 16 vCPUs (AMD EPYC, Intel Xeon).", "r²SCAN+rVV10 force constants in VASP, 4 runs (96 to 98 atoms): 426 to 963 s each on 16 vCPUs (AMD EPYC).", "r²SCAN+rVV10 elastic constants in VASP, 6 runs (96 to 101 atoms): 458 to 987 s each on 16 vCPUs (AMD EPYC, Intel Xeon).", "HSE06 levels in VASP, 4 runs (96 to 98 atoms): 93 to 128 s each on 16 vCPUs (AMD EPYC).", "r²SCAN optical spectrum in VASP, 4 runs (96 to 98 atoms): 290 to 512 s each on 16 vCPUs (AMD EPYC, Intel Xeon)."]}